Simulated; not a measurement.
{"formula": "Zn5In2S8", "space_group": "I-4m2", "property": "elastic stiffness", "method": {"name": "r²SCAN, from the stresses under strains of about 1% with the atoms relaxed, at 0 K", "program": "dft", "known_error": "In our tests of r²SCAN on semiconductors and insulators without moments, the bulk modulus was typically 6% from the measured one (167 crystals), and the shear modulus 4%, mostly too high (57)."}, "notes": ["The constants are the independent ones, in Voigt's notation, with x along a and y in the plane of a and b.", "The first three moduli are a polycrystal's, as Hill's means of Reuss's and Voigt's bounds, and they give the sound speeds and the Debye temperature. The hydrostatic bulk modulus is a single crystal's, in the limit of zero pressure. The minimum conductivity is Cahill's estimate of what vibrations alone would carry in the same solid fully disordered, at high temperature, and isn't the crystal's.", "An elastically stable crystal can still have unstable vibrations.", "The remaining notes are on the crystal's structure and ground state.", "The gap in r²SCAN is typically 20 to 30% too narrow, by our tests."], "structure": {"cell": {"a": 7.689, "c": 10.97}, "sites": [["Zn", "2a", 0, 0, 0], ["Zn", "8h", 0.2386, 0.7386, 0.25], ["In", "4f", 0, 0.5, 0.0112], ["S", "8i", 0.2282, 0, 0.6255], ["S", "8i", 0.2428, 0, 0.1299]], "relaxed_in": "r²SCAN", "starting_structure": "a calculated one, made by putting other elements into a structure from the Materials Project or the Crystallography Open Database and relaxing it with the learned potential PET-OMat"}, "values": {"bulk_modulus_GPa": 59.4, "shear_modulus_GPa": 28.5, "young_modulus_GPa": 73.7, "poisson_ratio": 0.29, "elastically_stable": true, "elastic_constants_GPa": {"C11": 105, "C12": 24.4, "C13": 48.0, "C33": 83.1, "C44": 40.1, "C66": 16.8}, "density_g_per_cm3": 4.16, "hydrostatic_bulk_modulus_GPa": 59.4, "bulk_modulus_bounds_GPa": [59.4, 59.4], "shear_modulus_bounds_GPa": [26.1, 31.0], "universal_anisotropy_index": 0.94, "bulk_over_shear_modulus": 2.08, "young_moduli_along_x_y_z_GPa": [77.5, 77.5, 47.6], "linear_compressibilities_along_x_y_z_per_TPa": [5.68, 5.68, 5.47], "longitudinal_sound_speed_km_per_s": 4.84, "transverse_sound_speed_km_per_s": 2.62, "mean_sound_speed_km_per_s": 2.92, "debye_temperature_K": 312, "minimum_lattice_thermal_conductivity_W_per_m_K": 0.72}, "ground_state": {"method": "r²SCAN", "program": "dft", "energy_above_hull_meV_per_atom": 27, "magnetic_order": "none"}, "run_times": {"this_property": ["r²SCAN relaxation in a fixed cell for the elastic constants, 5 runs (15 atoms, 75 k-points): from 12 s (3 steps) to 24 s (4 steps) on 16 vCPUs (AMD EPYC), summing to 98 s."]}}